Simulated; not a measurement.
{"formula": "SrGa0.4Al3.6O7", "space_group": "C2/c", "property": "random alloy", "of": {"alloy": "Sr(Ga1-xAlx)4O7", "x": 0.9}, "method": {"name": "r²SCAN on a special quasirandom cell of 120 atoms, at 0 K and without the entropy of mixing; the gap is HSE06's without spin–orbit coupling, self-consistent on one k-point, plus what a dense mesh adds in the end members, and with degenerate band edges averaged", "program": "The DFT code, and icet 4.0 for the arrangement", "known_error": "In our tests on crystals other than halides to which it gave 4 to 6 eV, HSE06 missed 14 measured band gaps by 0.4 eV on average, nearly always too narrow, and 28 edges of absorption by as much, either way."}, "notes": ["In our tests two codes' mixing energies differed by up to 1.3 meV per atom, which here would be 0.04 eV in the interaction parameter.", "The cell holds only 4 Ga atoms, so it is a rough stand-in for a random alloy, above all for the bowing.", "The distances are means over each shared site's 4 nearest atoms.", "Ga is spread evenly over 2 kinds of site, though real atoms may prefer one.", "The formation energy is relative to fcc Sr (ferromagnetic in r²SCAN, unlike the real metal; the moments lower that metal by about 8 meV per Sr atom), fcc Al, α-Ga and O₂ molecules."], "caution": "Some of these results are doubtful; see the notes after them.", "structure": {"cell": {"a": 13.101, "b": 9.049, "c": 5.565, "beta": 106.15}, "sites": [["Sr", "4e", 0, 0.1891, 0.25], [{"Ga": 0.1, "Al": 0.9}, "8f", 0.1213, 0.4401, 0.7649], [{"Ga": 0.1, "Al": 0.9}, "8f", 0.1685, 0.0869, 0.7944], ["O", "4e", 0, 0.474, 0.25], ["O", "8f", 0.1187, 0.0386, 0.0458], ["O", "8f", 0.1245, 0.2589, 0.668], ["O", "8f", 0.1902, 0.4443, 0.0969]], "relaxed_in": "r²SCAN", "starting_structure": "one between the relaxed SrGa4O7 and SrAl4O7, both begun in the structure of SrGa4O7, which is a measured one from the Crystallography Open Database"}, "values": {"band_gap_eV": 5.4, "band_gap_with_spin_orbit_eV": 5.4, "gap_type": null, "valence_top_at": "Γ", "conduction_bottom_at": "Γ", "bowing_at_this_x_eV": 0.31, "end_members_gaps_in_this_structure_eV": {"SrGa4O7": 4.36, "SrAl4O7": 5.55}, "mixing_energy_meV_per_atom": 1.1, "interaction_parameter_eV_per_shared_site": 0.038, "formation_energy_eV_per_atom": -3.214, "density_g_per_cm3": 3.4, "volume_Å3_per_atom": 13.2, "volume_above_vegards_law_percent": 0.0, "mean_nearest_neighbour_distances_Å": {"Ga–O": 1.84, "Al–O": 1.76}}, "ground_state": {"method": "r²SCAN", "program": "dft", "energy_above_hull_meV_per_atom": 20}, "notes_on_the_results": {"notes": ["The direct and indirect gaps are too close to tell which is the smaller.", "Among measured and predicted phases the hull is of Sr2Al6O11 (Pnnm), SrGa3Al9O19 (P6_3/mmc) and SrGa2O4 (P2_1/c), and lies 19 meV per atom below the end members in this structure, from which the mixing energy is taken.", "The structure is the supercell's average, in SrGa4O7's symmetry, and the atoms lie up to 0.10 Å from its sites. A learned potential took the relaxation's first steps, and DFT finished it."]}, "run_times": {"this_property": ["r²SCAN single point, 2 runs (24 atoms): 22 s (135 k-points) and 49 s (32 k-points, spin-polarised) on 4 vCPUs (AMD EPYC).", "r²SCAN relaxation (24 atoms, 32 k-points, 4 steps): 25 s on 4 vCPUs (Intel Xeon 6975P-C).", "r²SCAN single point with band energies, 2 runs (24 atoms, 32 k-points): 12 s (bands at 13 k-points) and 27 s (bands at 62 k-points) on 4 vCPUs (AMD EPYC).", "The learned potential PET-MAD, first guess at the structure, which DFT may not use (24 atoms): 15 s on 4 vCPUs (AMD EPYC).", "r²SCAN single point, 3 runs (24 atoms): from 13 s (40 k-points) to 23 s (32 k-points, spin-polarised) on 4 vCPUs (AMD EPYC), summing to 54 s.", "r²SCAN single point (24 atoms, 135 k-points): 14 s on 16 vCPUs (AMD EPYC).", "r²SCAN relaxation, 2 runs: 10 s (24 atoms, 32 k-points, 5 steps) and 48 s (120 atoms, 2×2×2 k-mesh, 4 steps) on 16 vCPUs (AMD EPYC).", "r²SCAN single point with band energies, 2 runs: 11 s (24 atoms, 32 k-points, bands at 78 k-points) and 17 s (120 atoms, 1 k-point, bands at 3 k-points) on 16 vCPUs (AMD EPYC).", "r²SCAN single point with band energies, 3 runs (24 atoms): from 8 s (5 k-points, bands at 2 k-points) to 11 s (32 k-points, bands at 5 k-points) on 4 vCPUs (AMD EPYC), summing to 28 s.", "The learned potential PET-MAD, relaxations of the shaken end members, with the choice of their supercell (120 atoms): 85 s on 4 vCPUs (AMD EPYC).", "HSE06 single point with band energies, 4 runs (24 atoms, bands at 2 k-points): from 18 s (24 k-points) to 29 s (5 k-points) on 16 vCPUs (AMD EPYC), summing to 85 s.", "icet and the learned potential PET-MAD, search for a special quasirandom structure, and its relaxation to start DFT from (120 atoms): 84 s on 4 vCPUs (AMD EPYC).", "r²SCAN+SOC single point with band energies, 2 runs (24 atoms, 5 k-points, bands at 2 k-points): 16 to 21 s each on 4 vCPUs (AMD EPYC).", "HSE06 single point with unfolded bands (120 atoms, 1 k-point, bands at 2 k-points): 12 min on 16 vCPUs (AMD EPYC).", "Together these used 4.6 vCPU-hours.", "Its runs, timed or not, include those on its pure end members."]}}